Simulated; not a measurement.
{"formula": "SrSc2O4", "space_group": "Cmcm", "property": "electric field gradients and quadrupole couplings", "method": {"name": "r²SCAN", "program": "dft", "known_error": "In our tests on 74 crystals, 83 quadrupole couplings of various elements lay typically 10% from the measured ones, and within 25% four times in five, though small ones can be far off."}, "notes": ["The gradients are for atoms at rest. Vzz is the tensor's principal value of largest size. A coupling is the size of eQVzz/h, for the isotope's tabulated quadrupole moment Q (Stone, IAEA, INDC(NDS)-0833, 2021). A site's number counts its element's sites in the structure's order.", "The remaining notes are on the crystal's structure and ground state.", "The gap in r²SCAN is typically 20 to 30% too narrow, by our tests."], "caution": "Some of these results are doubtful; see the notes after them.", "structure": {"cell": {"a": 3.179, "b": 10.447, "c": 10.6}, "sites": [["Sr", "4c", 0, 0.1115, 0.25], ["Sc", "8f", 0, 0.3649, 0.0706], ["O", "4a", 0, 0, 0], ["O", "4c", 0, 0.4355, 0.25], ["O", "8f", 0, 0.2629, 0.6045]], "relaxed_in": "r²SCAN", "starting_structure": "a calculated one from the Materials Project"}, "values": {"sites": {"Sr": {"Vzz_1e21_V_per_m2": -4.56, "asymmetry": 0.8, "isotope": "87Sr", "quadrupole_coupling_size_MHz": 33.6, "highest_NQR_line_MHz": 5.3}, "Sc": {"Vzz_1e21_V_per_m2": -3.77, "asymmetry": 0.71, "Vzz_axis": "towards a neighbouring O", "isotope": "45Sc", "quadrupole_coupling_size_MHz": 20.1, "highest_NQR_line_MHz": 4.07}, "O1": {"Vzz_1e21_V_per_m2": 1.9, "asymmetry": 0.31, "isotope": "17O", "quadrupole_coupling_size_MHz": 1.18, "highest_NQR_line_MHz": 0.347}, "O2": {"Vzz_1e21_V_per_m2": -1.55, "asymmetry": 0.47, "isotope": "17O", "quadrupole_coupling_size_MHz": 0.958, "highest_NQR_line_MHz": 0.277}, "O3": {"Vzz_1e21_V_per_m2": -2.04, "asymmetry": 0.23, "isotope": "17O", "quadrupole_coupling_size_MHz": 1.26, "highest_NQR_line_MHz": 0.375}}}, "ground_state": {"method": "r²SCAN", "program": "dft", "energy_above_hull_meV_per_atom": 32, "magnetic_order": "none"}, "notes_on_the_results": {"notes": ["Where the asymmetry is near 1, Vzz's sign and axis say little.", "The remaining notes are on the crystal's structure and ground state.", "The crystal lies 32 meV per atom above another structure of this formula, one from the Materials Project in space group Pnma."]}, "run_times": {"this_property": ["r²SCAN single point with electric field gradients (14 atoms, 240 k-points): 11 s on 4 vCPUs (AMD EPYC)."]}}